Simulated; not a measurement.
{"formula": "SrRu4Sb12", "space_group": "Im-3", "property": "orbital make-up of the electronic states", "method": {"name": "r²SCAN, with Löwdin's projections of the states", "program": "our DFT code", "known_error": "In our tests on 61 crystals, our DFT code and VASP agreed within 0.05 eV on a centre and 1 point on a share nine times in ten, but another choice of orbitals often changes a share by 10 to 60% of itself, and typically moves a centre by 0.1 eV, or by 0.3 for an early metal's d and 0.7 for a metal's p."}, "notes": ["Our DFT code projects the states on free atoms' orbitals, made orthogonal by Löwdin's method, and our own script averages over energy, so counts and shares are approximate.", "A shell's centre is the mean energy of the middle 80% of its filled states, over all its element's atoms, and its marks are the means around their 10% and 90% points. Its count includes its share of the bonds, so a formally empty shell has one too.", "Energies are from the Fermi level, and states are counted down to −12 eV, or −17 for Sb 5s and Sb 5p. A shell may have gaps between its marks, so its centre is a mean and needn't be a level. Weight in a distant band can pull a mark far out, and the centre too.", "Densities of states are of both spins, and are converged to about 5%, except beside narrow peaks and in dips. Those at the Fermi level are averaged over about 0.1 eV, so beside a steep edge they take in its tail.", "The rest of the states lies in shells that aren't named, such as most elements' outer s, or in no orbital, as between the atoms. Most metals' empty p shells aren't projected on, so their neighbours' counts and shares take in part of that weight.", "The empty d shell of Sr is projected on for the shares, and not for the counts.", "The d shell of Sr is wide enough to take in part of the neighbours' states, so its weight at the Fermi level can be too high.", "These states are calculated without spin–orbit coupling, which would split Sb 5p."], "structure": {"cell": {"a": 9.355}, "sites": [["Sr", "2a", 0, 0, 0], ["Ru", "8c", 0.25, 0.25, 0.25], ["Sb", "24g", 0, 0.1586, 0.3433]], "relaxed_in": "r²SCAN", "starting_structure": "a calculated one from the Materials Project"}, "values": {"filled_shells": {"Ru 4d": {"electrons_per_atom": 7.7, "centre_eV": -1.74, "lower_mark_eV": -4.2, "upper_mark_eV": -0.4}, "Sb 5s": {"electrons_per_atom": 1.7, "centre_eV": -8.99, "lower_mark_eV": -11.1, "upper_mark_eV": -4.8}, "Sb 5p": {"electrons_per_atom": 3.3, "centre_eV": -2.7, "lower_mark_eV": -6.4, "upper_mark_eV": -0.5}}, "states_at_the_fermi_level_per_eV_per_atom": 0.43, "mean_states_per_eV_per_atom_in_ranges_from_the_fermi_level": {"−1.5 to 0 eV": 1.11, "−0.3 to 0 eV": 1.09, "0 to 0.3 eV": 0.36, "0 to 1.5 eV": 0.099}, "shares_at_the_fermi_level_percent": {"Sb 5p": 55, "Ru 4d": 39, "Sb 5s": 1, "Sr 4d": 1, "the rest": 3}, "states_at_the_fermi_level_per_eV_per_atom_of_its_element": {"Sr 4d": 0.088, "Ru 4d": 0.71, "Sb 5s": 0.008, "Sb 5p": 0.34}}, "ground_state": {"method": "r²SCAN", "program": "our DFT code", "energy_above_hull_meV_per_atom": 0, "magnetic_order": "none"}, "notes_on_the_results": {"notes": ["Within 1.5 eV of the Fermi level the density of states, per eV and atom and averaged over about 0.1 eV, is highest (1.42) at −1.05 eV. It stays above half of that from −2.93 to −0.03 eV. Unaveraged, it is under 0.002, as in a gap or a very light band, from about +0.95 to +1.40 eV."]}, "run_times": {"this_property": ["Our DFT code, r²SCAN single point with density of states, 2 runs (17 atoms, 6×6×6 k-mesh, 10×10×10 k-mesh for the density of states): 25 to 31 s each on 16 vCPUs (AMD EPYC).", "Of these, the runs added for the analysis of the shells (methods run: r²SCAN) used 6.7 vCPU-minutes.", "Of these, the runs added for the analysis of the Fermi level (methods run: r²SCAN) used 8.3 vCPU-minutes.", "A calculation may also rest on runs that weren't added for it."]}}